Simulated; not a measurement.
{"formula": "La2RhPt3P4", "space_group": "P-4m2", "property": "Bader charges", "method": {"name": "r²SCAN, with Bader's analysis of the density", "program": "our DFT code", "known_error": "In our tests on over 100 crystals, our DFT code's and VASP's mean charges of an element differed by 0.01 e in the median, and by about 0.3 e at most, in perchlorates, where our DFT code's match a calculation with all the electrons."}, "notes": ["Sites are numbered by element in the order of the structure's list, and are given only where an element's atoms differ by 0.05 e or more.", "A Bader charge is not an oxidation state: in a salt it's usually smaller, and in an alloy it also counts how the atoms share the space.", "Our own script averages the atoms' charges, and gives any maximum of the density on a bond between two like atoms of a non-metal or metalloid to those atoms.", "Electrons between the atoms, as in an electride, count as an atom's unless the density has a maximum there.", "The values leave out spin–orbit coupling."], "caution": "The crystal's structure or ground state is in some doubt; see the notes after the results.", "structure": {"cell": {"a": 4.309, "c": 9.577}, "sites": [["La", "2g", 0, 0.5, 0.2523], ["Rh", "1a", 0, 0, 0], ["Pt", "1b", 0.5, 0.5, 0], ["Pt", "2g", 0, 0.5, 0.6137], ["P", "1c", 0.5, 0.5, 0.5], ["P", "1d", 0, 0, 0.5], ["P", "2g", 0, 0.5, 0.8695]], "relaxed_in": "r²SCAN", "starting_structure": "a calculated one from the Alexandria database"}, "values": {"mean_charges_e": {"La": 1.65, "Rh": -0.29, "Pt": -0.66, "P": -0.26}, "charges_of_unlike_sites_e": {"Pt1": -0.61, "Pt2": -0.69, "P1": -0.15, "P2": -0.14, "P3": -0.37}, "mean_basin_volumes_Å3": {"La": 19.8, "Rh": 17.4, "Pt": 19.6, "P": 15.5}}, "ground_state": {"method": "r²SCAN", "program": "our DFT code", "energy_above_hull_meV_per_atom": 101, "magnetic_order": "antiferromagnetic", "kind_of_order_is_decided_in_this_method": false}, "notes_on_the_results": {"notes": ["The remaining notes are on the crystal's structure and ground state.", "The magnetic order is undecided, since the lowest states are too close to rank with confidence. Only some starts reach its moments, and DFT often gives such a metal moments that the real one lacks, so this one's may not be real.", "The moments vanish in a run with spin–orbit coupling, so the magnetic order that is given may exist only without it."]}, "run_times": {"this_property": ["Our DFT code, r²SCAN single point with Bader charges (20 atoms, 256 k-points, spin-polarised): 79 s on 16 vCPUs (AMD EPYC)."]}}